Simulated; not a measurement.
{"formula": "Ca2AuSb", "space_group": "Fm-3m", "property": "point defect", "of": {"defect": "interstitial H"}, "method": {"name": "HSE06 supercell at one k-point, with the atoms held where r²SCAN+rVV10 left them after a search in PBEsol, and corrected for its size", "program": "VASP 6.6.1, with our DFT code for the band gap and the permittivities, our DFT code for the step to the valence-band top, and pydefect 0.10.1 for the correction", "known_error": "Hydrogen's levels were 0.09 eV from measured ones on average in eight semiconductors. Any check of this hybrid's levels against measurement, here or in the notes, used r²SCAN's step from the supercell's highest filled level to the valence-band top. None was repeated with the hybrid's own step, which is used here. That step is calculated in our DFT code, and is taken to be the same in VASP."}, "notes": ["Only its likeliest places were calculated, so a lower one may have been missed. Only the nearest neighbours are listed, so longer bonds may be left out.", "The remaining notes are on the crystal's structure and ground state.", "The ground state's two gaps alone don't show whether spin–orbit coupling has inverted the bands.", "Without spin–orbit coupling, a narrow gap in r²SCAN+rVV10 of a compound of Sb, Te, Hg or Tl can be too wide as well as too narrow.", "With spin–orbit coupling a gap in r²SCAN+rVV10 is usually too narrow, unless the bands are inverted, so it needn't be nearer the real one than the gap without."], "structure": {"cell": {"a": 7.446}, "sites": [["Ca", "8c", 0.25, 0.25, 0.25], ["Au", "4a", 0, 0, 0], ["Sb", "4b", 0.5, 0.5, 0.5]], "relaxed_in": "r²SCAN+rVV10", "starting_structure": "a calculated one from the Open Quantum Materials Database"}, "values": {"host_band_gap_eV": 0.36, "stable_charges": [1, -1], "transition_levels": [{"charges": "+1/-1", "above_valence_band_eV": 0.16, "below_conduction_band_eV": 0.2}]}, "ground_state": {"method": "r²SCAN+rVV10", "program": "our DFT code", "energy_above_hull_meV_per_atom": 43, "magnetic_order": "none"}, "notes_on_the_results": {"notes": ["Charges from +1 to −1 were calculated, in a supercell of 48 atoms whose images lie 10.5 Å apart. There, at one mean-value k-point, away from Γ, VASP relaxed eleven defect structures with PBEsol, and then, with r²SCAN+rVV10, the best at each charge that the defect held. A relaxation stops, often at its first step in the second functional, once it is predicted to gain under 4 meV more in the first or 8 meV in the second, and that gain is counted. One that runs out of steps may have up to 50 meV left. The size correction (after Kumagai and Oba) uses a static permittivity of 47. Across a direct gap of only 0.50 eV that permittivity may be too large, and so the correction too small.", "VASP then ran HSE06 on three of the defect's structures and on the perfect cell, with the atoms held. Those are the states that were stable in r²SCAN or might become so, and the hybrid hasn't tested any other charge. The valence-band top is the perfect cell's highest level, moved by HSE06's own step from its k-point to the true top, and the gap of 0.4 eV is HSE06's by our DFT code. These values leave out spin–orbit coupling, which narrows the ground state's gap by 0.38 eV. The step from the perfect cell's highest filled level to the valence-band top is 0.77 eV, by two HSE06 runs in our DFT code on r²SCAN+rVV10's structures: the perfect supercell at its one k-point, and the crystal's own cell on a k-mesh. Having only one k-point shifts that level, usually downwards through the exact exchange, and counting the step from it cancels that error.", "As the Fermi level rises through the gap, the defect's charge goes from +1 to −1. (+1/−1) lies 0.16 eV above the valence-band top and 0.20 eV below the conduction-band bottom. It takes more than one electron at once (negative U), and there the charge 0 lies 0.13 eV higher.", "Counting from the valence-band top, the study from r²SCAN+rVV10's energies, in the same gap, has (+1/−1) at 0.12 eV.", "At a charge of +1, it has 1 Au at 1.72 Å. At a charge of −1, it has 1 Au at 1.77 Å.", "The remaining notes are on the crystal's structure and ground state.", "Another structure of this formula, one from our own calculations in space group P2_1/m, lies 42 meV per atom below the crystal."]}, "run_times": {"this_property": ["Our DFT code, r²SCAN single point, 2 runs (4 atoms): 5 s (5×5×5 k-mesh) and 6 s (7×7×7 k-mesh) on 4 vCPUs (AMD EPYC).", "Our DFT code, r²SCAN single point with band energies, 4 runs (4 atoms, 6×6×6 k-mesh): from 6 s (bands at 18 k-points) to 7 s (bands at 21 k-points) on 4 vCPUs (AMD EPYC), summing to 26 s.", "Our DFT code, HSE06 single point with band energies (4 atoms, 5×5×5 k-mesh, bands at 3 k-points): 13 s on 16 vCPUs (AMD EPYC).", "Our DFT code, r²SCAN single point with band energies (4 atoms, 6×6×6 k-mesh, bands at 4 k-points): 6 s on 4 vCPUs (Intel Xeon).", "Our DFT code, r²SCAN DFPT Γ-point phonons, permittivity and Born charges with their ground state (4 atoms, 7×7×7 k-mesh, 11×11×11 k-mesh for the density and further k-points of its own for the field's response): 2.2 min on 4 vCPUs (Intel Xeon).", "pydefect, finite-size charge corrections, 13 runs: 2 to 4 s each on 4 vCPUs, summing to 34 s.", "Our DFT code, HSE06 single point of the perfect supercell for the step to the valence-band top (48 atoms, 1 k-point): 13 s on 16 vCPUs (Intel Xeon).", "Our DFT code, HSE06 single point with band edges for the step to the valence-band top (4 atoms, 252 k-points): 12 s on 16 vCPUs (Intel Xeon).", "Its runs, timed or not, include those on the perfect crystal, and the semilocal search for the defect's structures."]}}